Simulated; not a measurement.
{"material": "amorphous SiO₂/largely crystalline HfO₂ with an oxide layer of 75% Na and 25% Sn", "family": "dipole layers between amorphous silica and largely crystalline hafnia", "design": {"dopant": "Sn", "codopant": "Na", "share": 75}, "added_cations_1e14_per_cm2": {"Na": 5.44, "Sn": 1.81}, "method": "Learned potentials made this structure. NEP89 quenched the two films, and PET-MAD relaxed them, and then, with every mass set to 25 u, melted the middle of the stack at 5000 K, held it at 3200 K for 4.5 ps, cooled it to 1400 K in 9 ps and then to 100 K, and relaxed it. r²SCAN at 500 eV (PAW, Γ point, dipole correction) then relaxed it for up to 12 steps, towards 0.12 eV/Å. Atoms tagged 0 stayed where the potentials put them, and those tagged 2 moved as one body. The undoped stacks' and crystalline oxides' values were calculated beforehand in the DFT code, with the same PAW files. A threshold shift is the vacuum step of a blank, which is the same stack with a layer of HfO₂, less this stack's.", "check_against_measurements": "This method missed its check: for six elements, differences between mean shifts were 0.32 V off, where 0.25 was allowed and predicting no change gives 0.44. That supports a large change's direction, and not its size. The other quantities are unchecked. No measured shift was compared for Na. No measured shift was compared for Sn.", "limits": "There is no silicon channel, gate metal or fixed charge, and the layer was put at the interface by hand. The potentials have no explicit long-range electrostatics. PET-MAD's energies favour large dipoles more than r²SCAN's do, so it probably exaggerates differences between layers. The slab's free faces can set its gap. The melt's height is fixed by an assumed volume for each oxide, which the added thickness mostly repeats.", "note": "This is one small glass. Its step scatters from glass to glass by 0.6 to 1.2 V, depending on the layer, so only the mean of many is a prediction. A state's shares are as the DFT code divides it among the atoms, and another division would give other shares.", "zero_of_the_shifts": "The blank only adds HfO₂ to HfO₂, which should shift nothing, yet its vacuum step lies 0.26 ± 0.05 V from that of the stack with no layer, for an unknown cause. So the zero of these shifts is unsure by about that much, and those from the blank were mostly more negative than the measured ones.", "threshold_shift_of_all_cells_V": {"mean": -1.238, "standard_error": 0.077, "cells": 121, "mean_from_the_stack_with_no_layer": -0.966}, "r2SCAN": {"vacuum_step_hafnia_less_silica_eV": -1.021, "slab_gap_eV": 3.202, "highest_filled_state_shares": {"O": 0.94, "Si": 0.0, "Hf": 0.06, "Na": 0.01, "Sn": 0.0}, "lowest_empty_state_shares": {"O": 0.57, "Si": 0.05, "Hf": 0.03, "Na": 0.03, "Sn": 0.32}, "threshold_shift_V": -1.365, "largest_force_left_eV_per_angstrom": 0.095, "dopants": {"Na": {"effective_coordination_number": 4.01, "oxygen_bond_angstrom": 2.399, "share_of_its_oxygens_on_Si": 0.73, "share_of_its_oxygens_on_Hf": 0.41}, "Sn": {"effective_coordination_number": 4.43, "oxygen_bond_angstrom": 1.988, "share_of_its_oxygens_on_Si": 0.75, "share_of_its_oxygens_on_Hf": 0.12}}, "Si_O_Si_bridges": 40, "oxygens_on_one_Si": 16, "O_O_bonds": 0}, "structure_from_the_learned_potentials": {"cell_angstrom": [10.5, 10.5, 28.0], "elements": "O Si Si Si O O O Si O O O Si Si O Si O Si Si Si O Si O O Si O O O Si Si O O O O O Si O O Si O O Si O O O O Si O O Si O O O O Si O Si O O O Si Si O O Si O O O O O O O O Hf O O Hf O O O O Hf O O Hf Hf O Hf O O O Hf O Hf O O O O O Hf O Hf O O O Hf O O Hf O O Hf Hf O O Hf O O O O Hf Hf O O O O Hf O Hf O O Hf O O O Hf O O O Hf O Hf O O Hf O O Na Na O O Na O O Na Sn Na Na O Sn", "tags": "111000111110010001101110010110011100010110000011001010110000011100100001212122111212211222111112212121112212111121222211221111222212112222221121111111111111111", "positions_angstrom": [[5.898, 1.804, 15.389], [3.782, 3.059, 11.051], [6.77, 6.905, 8.941], [1.159, 3.825, 5.855], [6.919, 7.622, 5.871], [6.469, 1.469, 6.092], [9.806, 4.262, 9.799], [8.123, 4.343, 10.016], [5.323, 4.49, 15.295], [7.613, 0.509, 11.078], [3.812, 10.0, 11.385], [8.874, 3.632, 6.181], [10.361, 4.846, 8.356], [2.124, 0.936, 12.953], [3.841, 4.795, 5.659], [1.033, 4.197, 7.442], [7.846, 0.888, 6.77], [7.086, 1.242, 9.727], [4.002, 0.311, 9.903], [4.77, 3.497, 5.26], [9.134, 0.688, 11.712], [7.478, 2.851, 9.909], [9.599, 9.926, 12.608], [8.081, 8.376, 6.755], [1.217, 0.791, 8.092], [7.762, 4.96, 11.488], [1.856, 8.238, 7.273], [2.232, 10.062, 11.986], [0.508, 10.466, 9.337], [8.982, 2.022, 6.474], [10.392, 9.069, 8.724], [0.511, 6.142, 13.092], [6.462, 7.205, 10.496], [9.774, 6.393, 16.829], [2.26, 1.358, 6.989], [3.602, 4.779, 7.258], [3.718, 9.927, 8.482], [4.799, 2.967, 15.445], [2.317, 4.683, 5.067], [4.895, 2.703, 12.102], [8.595, 6.971, 15.845], [7.567, 8.204, 8.314], [1.594, 2.268, 5.84], [10.159, 4.002, 5.229], [4.715, 6.122, 5.337], [6.066, 3.047, 6.143], [6.44, 6.644, 13.016], [5.515, 0.865, 9.682], [0.318, 7.854, 7.748], [0.245, 6.421, 8.522], [9.989, 0.874, 10.242], [8.157, 9.908, 6.214], [7.853, 7.858, 17.02], [4.162, 3.597, 8.201], [3.492, 2.474, 14.637], [7.378, 6.597, 11.737], [7.372, 3.883, 5.619], [3.384, 2.216, 7.802], [7.768, 0.681, 8.355], [3.17, 9.232, 7.106], [5.41, 7.195, 6.347], [4.235, 3.956, 9.743], [7.537, 5.488, 9.05], [1.972, 2.006, 14.246], [5.585, 6.609, 7.862], [2.811, 0.039, 6.213], [3.15, 1.682, 10.316], [9.612, 7.793, 6.627], [8.996, 4.578, 7.503], [4.389, 8.449, 6.415], [5.712, 3.369, 7.715], [1.649, 8.803, 12.814], [4.307, 10.377, 22.505], [9.748, 8.596, 19.054], [5.779, 10.378, 21.12], [3.438, 10.25, 18.909], [3.014, 8.634, 22.877], [8.299, 6.876, 20.925], [1.542, 10.034, 10.503], [5.114, 6.712, 17.035], [0.53, 1.736, 17.422], [8.303, 3.377, 20.927], [7.155, 8.596, 19.269], [4.307, 3.378, 22.507], [6.891, 5.13, 21.411], [4.538, 8.484, 18.831], [0.688, 5.097, 17.699], [5.774, 6.878, 21.118], [0.208, 1.627, 22.928], [0.208, 8.629, 22.93], [5.968, 1.491, 17.631], [9.711, 5.17, 19.099], [8.565, 3.401, 18.796], [10.015, 0.017, 17.18], [1.924, 5.088, 19.35], [3.054, 10.378, 20.919], [5.455, 8.626, 22.933], [2.086, 8.695, 19.193], [9.559, 3.377, 22.508], [7.128, 3.263, 17.382], [1.641, 5.132, 21.406], [1.949, 1.369, 18.939], [9.698, 1.712, 19.043], [1.887, 3.457, 17.358], [1.644, 1.629, 21.404], [0.523, 6.881, 21.115], [7.241, 10.427, 17.275], [6.894, 1.628, 21.413], [7.198, 1.586, 19.297], [2.013, 6.604, 17.279], [5.915, 8.727, 17.273], [8.612, 7.047, 18.855], [5.779, 3.378, 21.12], [7.14, 5.278, 19.056], [1.643, 8.63, 21.403], [0.528, 10.379, 21.114], [0.206, 5.129, 22.93], [5.452, 5.129, 22.933], [7.448, 5.902, 15.465], [3.253, 3.257, 18.814], [9.557, 6.878, 22.507], [8.305, 10.372, 20.927], [4.395, 4.983, 18.856], [1.181, 1.366, 15.479], [3.624, 6.154, 13.949], [8.693, 10.332, 18.776], [3.052, 3.38, 20.923], [9.562, 10.375, 22.506], [8.265, 5.13, 22.881], [8.268, 1.63, 22.882], [5.466, 6.568, 14.707], [3.012, 5.134, 22.877], [4.607, 10.411, 17.23], [2.527, 3.987, 11.602], [6.892, 8.628, 21.41], [3.047, 6.887, 20.921], [0.526, 3.38, 21.115], [3.015, 1.631, 22.876], [4.304, 6.88, 22.506], [5.456, 1.628, 22.933], [3.29, 6.855, 18.755], [4.497, 1.612, 19.145], [8.265, 8.627, 22.883], [5.862, 4.898, 17.482], [5.706, 8.461, 15.282], [8.778, 7.373, 11.777], [8.62, 10.125, 15.323], [4.913, 0.742, 13.355], [1.242, 3.435, 13.866], [9.184, 2.056, 12.544], [7.01, 3.026, 12.499], [9.277, 7.942, 14.725], [4.534, 3.094, 17.105], [9.553, 3.374, 14.533], [2.177, 5.135, 13.2], [0.686, 8.522, 17.256], [0.499, 2.906, 11.348], [9.885, 3.43, 17.103], [10.254, 8.013, 12.929]]}, "structure_after_r2SCAN": {"cell_angstrom": [10.5, 10.5, 28.0], "elements": "O Si Si Si O O O Si O O O Si Si O Si O Si Si Si O Si O O Si O O O Si Si O O O O O Si O O Si O O Si O O O O Si O O Si O O O O Si O Si O O O Si Si O O Si O O O O O O O O Hf O O Hf O O O O Hf O O Hf Hf O Hf O O O Hf O Hf O O O O O Hf O Hf O O O Hf O O Hf O O Hf Hf O O Hf O O O O Hf Hf O O O O Hf O Hf O O Hf O O O Hf O O O Hf O Hf O O Hf O O Na Na O O Na O O Na Sn Na Na O Sn", "tags": "111000111110010001101110010110011100010110000011001010110000011100100001212122111212211222111112212121112212111121222211221111222212112222221121111111111111111", "positions_angstrom": [[6.134, 1.27, 14.974], [3.884, 2.941, 11.024], [6.788, 6.881, 8.916], [1.159, 3.825, 5.855], [6.919, 7.622, 5.871], [6.469, 1.469, 6.092], [9.826, 4.22, 9.777], [8.143, 4.285, 9.972], [5.604, 3.959, 14.919], [7.663, 0.435, 11.087], [3.887, 9.885, 11.318], [8.874, 3.632, 6.181], [10.361, 4.846, 8.356], [2.066, 0.851, 12.687], [3.841, 4.795, 5.659], [1.033, 4.197, 7.442], [7.846, 0.888, 6.77], [7.128, 1.198, 9.751], [4.062, 0.246, 9.88], [4.77, 3.497, 5.26], [9.191, 0.575, 11.728], [7.52, 2.795, 9.881], [9.633, 9.747, 12.55], [8.081, 8.376, 6.755], [1.217, 0.791, 8.092], [7.81, 4.885, 11.441], [1.856, 8.238, 7.273], [2.295, 9.941, 11.864], [0.542, 10.44, 9.322], [8.982, 2.022, 6.474], [10.392, 9.069, 8.724], [0.68, 5.953, 12.785], [6.494, 7.179, 10.466], [10.15, 5.734, 16.331], [2.26, 1.358, 6.989], [3.602, 4.779, 7.258], [3.718, 9.927, 8.482], [5.05, 2.444, 15.095], [2.317, 4.683, 5.067], [5.072, 2.585, 11.991], [8.903, 6.389, 15.491], [7.567, 8.204, 8.314], [1.594, 2.268, 5.84], [10.159, 4.002, 5.229], [4.715, 6.122, 5.337], [6.066, 3.047, 6.143], [6.603, 6.586, 12.91], [5.579, 0.769, 9.684], [0.318, 7.854, 7.748], [0.245, 6.421, 8.522], [10.055, 0.816, 10.279], [8.157, 9.908, 6.214], [8.152, 7.137, 16.746], [4.162, 3.597, 8.201], [3.658, 2.025, 14.416], [7.489, 6.529, 11.616], [7.372, 3.883, 5.619], [3.384, 2.216, 7.802], [7.768, 0.681, 8.355], [3.17, 9.232, 7.106], [5.41, 7.195, 6.347], [4.238, 3.929, 9.746], [7.537, 5.45, 9.031], [2.092, 1.749, 14.082], [5.585, 6.609, 7.862], [2.811, 0.039, 6.213], [3.231, 1.602, 10.272], [9.612, 7.793, 6.627], [8.996, 4.578, 7.503], [4.389, 8.449, 6.415], [5.712, 3.369, 7.715], [1.733, 8.658, 12.667], [4.685, 9.753, 22.151], [10.124, 7.952, 18.684], [6.158, 9.754, 20.766], [3.779, 9.633, 18.572], [3.393, 8.01, 22.523], [8.678, 6.252, 20.571], [1.629, 9.917, 10.382], [5.442, 6.108, 16.765], [0.866, 1.132, 17.172], [8.681, 2.753, 20.572], [7.543, 8.014, 18.94], [4.685, 2.754, 22.153], [7.269, 4.506, 21.057], [4.9, 7.886, 18.558], [1.056, 4.486, 17.323], [6.152, 6.254, 20.763], [0.586, 1.003, 22.574], [0.586, 8.005, 22.576], [6.307, 0.9, 17.26], [10.086, 4.59, 18.726], [8.898, 2.794, 18.446], [10.397, -0.603, 16.888], [2.291, 4.498, 18.983], [3.432, 9.754, 20.565], [5.833, 8.002, 22.579], [2.447, 8.069, 18.82], [9.937, 2.753, 22.154], [7.496, 2.665, 16.974], [2.019, 4.508, 21.052], [2.309, 0.777, 18.662], [10.031, 1.098, 18.744], [2.239, 2.832, 17.036], [2.022, 1.005, 21.05], [0.901, 6.257, 20.761], [7.611, 9.832, 16.924], [7.272, 1.004, 21.059], [7.538, 1.004, 18.923], [2.399, 5.971, 16.895], [6.283, 8.153, 17.039], [8.997, 6.41, 18.53], [6.157, 2.754, 20.766], [7.51, 4.62, 18.72], [2.022, 8.006, 21.049], [0.906, 9.755, 20.76], [0.584, 4.505, 22.576], [5.831, 4.505, 22.579], [7.775, 5.315, 15.048], [3.619, 2.654, 18.48], [9.935, 6.254, 22.153], [8.683, 9.748, 20.573], [4.778, 4.366, 18.543], [1.321, 0.908, 15.189], [3.778, 5.86, 13.874], [9.057, 9.704, 18.438], [3.43, 2.756, 20.569], [9.94, 9.751, 22.152], [8.644, 4.506, 22.527], [8.646, 1.006, 22.528], [5.658, 6.124, 14.532], [3.39, 4.51, 22.522], [4.974, 9.818, 16.931], [2.595, 3.76, 11.629], [7.271, 8.004, 21.056], [3.426, 6.263, 20.567], [0.905, 2.756, 20.761], [3.394, 1.007, 22.522], [4.682, 6.256, 22.152], [5.834, 1.004, 22.579], [3.661, 6.232, 18.394], [4.862, 1.027, 18.783], [8.644, 8.003, 22.529], [6.221, 4.289, 17.153], [5.938, 7.97, 15.109], [8.918, 7.254, 11.516], [9.014, 9.799, 14.979], [5.503, 0.315, 12.87], [1.396, 3.254, 13.974], [9.252, 1.911, 12.598], [7.094, 3.126, 12.739], [9.478, 7.548, 14.488], [4.895, 2.542, 16.768], [9.581, 3.069, 14.608], [2.264, 4.922, 13.179], [1.043, 7.888, 16.867], [0.508, 2.825, 11.345], [10.22, 2.818, 16.825], [10.388, 7.812, 12.707]]}, "run_times": ["melt and quench of 2 cells with the learned potential PET-MAD, 64 runs (159 atoms): 3,221 to 5,228 s each on 4 vCPUs (AMD EPYC, Intel Xeon).", "r²SCAN relaxation, 124 runs (159 atoms): 97 to 925 s each on 16 vCPUs (AMD EPYC, Intel Xeon).", "HSE06 single point, 4 runs (159 atoms): 355 to 766 s each on 16 vCPUs (AMD EPYC, Intel Xeon)."]}